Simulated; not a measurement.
{"formula": "Ag5(PO4)Se", "space_group": "P4/nmm", "property": "point defect", "of": {"defect": "interstitial O"}, "method": {"name": "r²SCAN supercell at one k-point, searched from several starting structures in PBEsol, corrected for its size, and set against HSE06's band edges", "program": "VASP 6.6.1, with our DFT code for the band edges and the permittivity, and pydefect 0.10.1 for the correction"}, "notes": ["Charges from +2 to −2 were calculated, in a supercell of 66 atoms whose images lie 9.7 Å apart. There, at one mean-value k-point, away from Γ, VASP relaxed 15 defect structures with PBEsol, and then, with r²SCAN, the best at each charge that the defect held. A relaxation stops, often at its first step in the second functional, once it is predicted to gain under 4 meV more in the first or 8 meV in the second, and that gain is counted. One that runs out of steps may have up to 50 meV left. The size correction (after Kumagai and Oba) uses a static permittivity of 10.4 to 15.1 by axis.", "O₂ is taken as no richer than at 1000 K and 1 bar, and all else is at 0 K.", "Each charge's spin was chosen at a k-point that splits degenerate levels, and in PBEsol unless another came close there, so a higher one may be the true one. Only its likeliest places were calculated, so a lower one may have been missed. Only the nearest neighbours are listed, so longer bonds may be left out.", "The remaining notes are on the crystal's structure and ground state.", "r²SCAN puts Cu's and Ag's filled d levels too high, so such a compound's gap is typically 0.8 to 1.5 eV too narrow, and can close."], "caution": "Some of these results are doubtful; see the notes after them.", "structure": {"origin_choice": 2, "cell": {"a": 6.872, "c": 7.29}, "sites": [["Ag", "2c", 0.25, 0.25, 0.0308], ["Ag", "8j", 0.032, 0.032, 0.3053], ["P", "2a", 0.75, 0.25, 0], ["O", "8i", 0.25, 0.5656, 0.8775], ["Se", "2c", 0.25, 0.25, 0.5082]], "relaxed_in": "r²SCAN", "starting_structure": "a calculated one from the Materials Project"}, "values": {"host_band_gap_eV": 1.35, "stable_charges": [0], "further_charges_may_be_stable": true, "transition_levels": [], "formation_energy_with_fermi_level_at_valence_band_top_eV": {"0": 1.6, "-1": 3.07, "-2": 4.4}, "formation_energy_with_fermi_level_in_mid_gap_eV": 1.6, "growth_for_these_energies": {"favours_the_defect": "most", "chemical_potentials_from_elements_at_0_K_eV": {"O": -1.1}, "in_equilibrium_with": ["O₂ gas at 1000 K and 1 bar"]}, "opposite_growth": {"chemical_potentials_from_elements_at_0_K_eV": {"O": -1.77}, "in_equilibrium_with": ["elemental Ag", "solid Ag₂Se from the Materials Project", "solid AgPO₃ from the Materials Project"], "adds_to_formation_energy_eV": 0.67}}, "ground_state": {"method": "r²SCAN", "program": "our DFT code", "energy_above_hull_meV_per_atom": 0, "magnetic_order": "none"}, "notes_on_the_results": {"notes": ["Aligned by the mean electrostatic potential, HSE06's valence-band top lies 0.53 eV below r²SCAN's, and its conduction-band bottom 0.22 eV above r²SCAN's, whose gap is 0.60 eV with the supercell's settings. Unless it is said below, a deep level stays put while those edges move, so its depth changes by that edge's shift.", "No negative state was found to be stable in the gap (though the crossing (0/−2) lies only 0.05 eV inside the conduction band). It isn't clear whether one of its orbitals shifts with a band edge from r²SCAN to HSE06, which leaves its donor level (between 0.93 and 1.35 eV below the conduction-band bottom) unsettled.", "At a charge of 0, it has 1 Se at 1.84 Å and 1 Ag at 2.24 Å. At a charge of +1, with one unpaired electron and 38% of the atoms' spin on one O, one Se and two Ag, it has 1 Se at 1.83 Å and 1 Ag at 2.21 Å.", "At a charge of −2 it or the atoms near it can rearrange, but the best such structure that was found misses being stable by 0.09 eV where it comes nearest: it has 8 Ag at 2.47 to 2.78 Å.", "From its element at 0 K, whatever else that would form, it costs 1.10 eV less.", "At a charge of +1 the defect can capture an electron from the conduction-band bottom, which frees 0.93 eV. Its luminescence isn't settled, since its level (+1/0) turns on whether one of its orbitals moves with a band edge, which is in doubt, so these numbers are only for information. The atoms then move, by 2.3 amu^½ Å in mass-weighted distance, and give 0.20 eV to phonons, so the emission peaks at 0.72 eV. Of that relaxation, 0.13 eV is the correction for the cell's size, mostly for the ions' polarisation beyond it. The motion and its forces are only those within the cell. They relax too little within the cell for the phonons' energy to be told from noise, but by a classical estimate the band is 0.24 eV wide at half its height at 300 K. As it came, that energy is 38 meV, for a Huang–Rhys factor of 5.4, which is only for information. The two states' parabolas cross 0.64 eV up, which is the classical barrier to capture without light. Any error in HSE06's gap passes into these energies.", "The energy at a charge of +1 turns on whether one of its orbitals shifts with a band edge from r²SCAN to HSE06, so neither that nor its levels are settled. Whether a charge more positive than 0 is stable isn't known, since that turns on an energy that this method can't give.", "These numbers aren't settled, and are only for information. With the Fermi level at the valence-band top, the formation energy came out at 2.12 eV at a charge of +2 and 1.18 eV at +1. Counted from the valence-band top, the runs put the level (+1/0) at 0.42 eV."], "on_the_method": {"known_error": "This sort of defect wasn't checked systematically, but donors' levels deeper than 0.1 eV were 0.4 eV from measured ones on average, and anion vacancies' 0.6 eV; formation energies were 0.5 eV off for Schottky and Frenkel pairs, nearly all in halides, and a like calculation of neutral oxygen vacancies was 0.8 eV off."}}, "run_times": {"this_property": ["Our DFT code, r²SCAN single point (22 atoms, 36 k-points): 24 s on 4 vCPUs (Intel Xeon).", "Our DFT code, HSE06 single point with band energies (22 atoms, 54 k-points, bands at 1 k-point): 3.4 min on 16 vCPUs (Intel Xeon).", "Our DFT code, r²SCAN single point with band energies (22 atoms, 54 k-points, bands at 4 k-points): 37 s on 4 vCPUs (Intel Xeon).", "Our DFT code, r²SCAN DFPT Γ-point phonons, permittivity and Born charges with their ground state (22 atoms, 5×5×5 k-mesh, 8×8×8 k-mesh for the density and further k-points of its own for the field's response): 18 s on one H100 GPU.", "pydefect, finite-size charge corrections, 23 runs: 2 to 7 s each on 4 vCPUs, summing to 67 s.", "Its runs, timed or not, include those on the perfect crystal, and any on an element, but not those behind its hull of competing phases."]}}